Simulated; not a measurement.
{"formula": "Sr2Pt(OH)8", "space_group": "P2_1/c", "property": "lattice thermal conductivity", "of": {"temperature_K": 300}, "method": {"name": "the phonons' Boltzmann equation with three-phonon, four-phonon and isotope scattering, and wave-like tunnelling between branches, on forces from r²SCAN", "program": "The DFT code, phono3py 4.13 and FourPhonon 1.3, with our own scripts for the force constants", "known_error": "In our tests near 300 K, some in PBEsol, crystals that were too anharmonic for this method or had imaginary modes came out at 0.3 to 4 times the measured value."}, "notes": ["The crystal is taken as perfectly ordered, and any mixing of its elements on one kind of site, as in a solid solution, would usually lower the conductivity, and greatly if their masses differ widely.", "Wavevectors q are in the reciprocal axes of the conventional cell.", "The values leave out spin–orbit coupling.", "The remaining notes are on the crystal's structure and ground state.", "In our tests on compounds of Rh, Ir, Pd, Pt or Au with oxygen or a halogen, the gap in r²SCAN was typically 30 to 50% narrower than HSE06's, which may itself be too wide."], "caution": "Some of these results are doubtful; see the notes after them.", "values": {"conductivity_W_per_m_K": null}, "structure": {"cell": {"a": 5.973, "b": 11.013, "c": 5.987, "beta": 113.07}, "sites": [["Sr", "4e", 0.2726, 0.1277, 0.6049], ["Pt", "2a", 0, 0, 0], ["O", "4e", 0.0173, 0.1691, 0.8747], ["O", "4e", 0.118, 0.5616, 0.2478], ["O", "4e", 0.3471, 0.0263, 0.2354], ["O", "4e", 0.4423, 0.7298, 0.4725], ["H", "4e", 0.1471, 0.6924, 0.734], ["H", "4e", 0.2398, 0.6253, 0.3354], ["H", "4e", 0.3643, 0.7396, 0.0751], ["H", "4e", 0.4106, 0.0872, 0.1586]], "relaxed_in": "r²SCAN", "starting_structure": "a calculated one from the Materials Project"}, "ground_state": {"method": "r²SCAN", "program": "dft", "energy_above_hull_meV_per_atom": 0, "magnetic_order": "none"}, "notes_on_the_results": {"notes": ["The conductivity isn't settled, since the calculation gives its phonons a mean width of 15.8% of their frequencies, counting none as over 100%, which is too wide for the method, whose limit is 8%. That width may be the method's error, since the crystal has stiff bonds, with phonons up to 3756 cm⁻¹, and where such bonds swing, as in a molecular ion, this method can overstate four-phonon scattering. Without four-phonon scattering, whose calculated rates are unsure once they are so high, the mean width would be 3.0%. The fitted force constants give no imaginary phonon.", "The solution itself came to 2.25 W/(m K), as a mean over directions. That and the figures below may be far off, and count as no values. In our tests, crystals that were too anharmonic mostly came out at 0.4 to 0.9 times their measured conductivities, but CuI at 4 times. The force constants were fitted to the forces in 70 randomly displaced supercells, with Born charges found by perturbation theory with r²SCAN.", "By direction, the solution came to 2.31 W/(m K) along a, 1.94 along b and 2.71 along c, and its principal values are 1.94, 2.06 and 2.75. The lowest lies along b.", "The heat capacity is 2.50 MJ/(m³ K). In displacements as large as classical thermal motion's, the cubic forces are 18% of the harmonic ones. The strongest bonds set that figure, which says little of a loosely held atom. Over all the modes, most of which carry little heat, the phonons' widths are on average 15.8% of their frequencies, and would be 3.0% without four-phonon scattering. Four-phonon collisions make 30% of the scattering of those that carry the heat.", "Half of the heat is carried by phonons below 46 cm⁻¹, and nine tenths below 82, in a spectrum that reaches 3756 and whose widest gap runs from 1315 to 3002. Half is carried by free paths of over 21 nm, in modes that hold 0.64% of the heat capacity. Half is carried by phonons that are faster than 2.5 km/s, and half by those that live longer than 6.7 ps. These medians follow whichever modes still carry the heat, so more scattering can raise them.", "By frequency, 37% of the heat is carried below 40 cm⁻¹, and from there, in steps of 20 cm⁻¹, the shares are 31, 20, 4 and 2%, with 5% above 120. By branch, counted from the lowest at each wavevector, the first 6 carry 25, 29, 20, 5, 12 and 2%, and the other 108 together 8%.", "These are the 8 modes with the largest shares of the heat on this mesh of 147 wavevectors, each with its number of equivalent wavevectors, its frequency, speed and lifetime, and their joint share: branch 3 at q = (0, 0, 1/7), ×2, 40 cm⁻¹, 4.5 km/s, 15 ps, 4.5%; branch 5 at q = (0, 1/3, 1/7), ×4, 60 cm⁻¹, 3.9 km/s, 6.5 ps, 3.1%; branch 3 at q = (1/7, 0, −1/7), ×2, 42 cm⁻¹, 4.1 km/s, 11 ps, 3.0%; branch 5 at q = (1/7, 1/3, 0), ×4, 58 cm⁻¹, 3.7 km/s, 6.8 ps, 2.9%; branch 3 at q = (1/7, 0, 0), ×2, 39 cm⁻¹, 4.3 km/s, 10 ps, 2.9%; branch 1 at q = (1/7, 0, −1/7), ×2, 24 cm⁻¹, 2.5 km/s, 28 ps, 2.7%; branch 5 at q = (1/7, 1/3, −1/7), ×4, 59 cm⁻¹, 3.7 km/s, 6.0 ps, 2.5%; branch 3 at q = (0, 1/3, 0), ×2, 44 cm⁻¹, 4.0 km/s, 7.3 ps, 2.5%. The modes nearest Γ also stand for the longer waves that the mesh misses, so their shares, and those of the lowest frequencies, depend on the mesh. The four-phonon rates are sampled at random, so the lifetime and share of a mode that is scattered mostly that way can be far off.", "It would be 39% higher without four-phonon scattering, the same with one isotope of each element, and the same by relaxation times. Tunnelling between modes gives 28% of it, or 0.62 W/(m K), which is left out of the shares of the heat above. Our own correction for the longest sound waves, which phono3py's mesh samples poorly, gives 15% of the conductivity. In grains of 100 nm, whose walls scatter every phonon, it is 1.90 W/(m K), or 84% as much. That includes 0.62 W/(m K) of tunnelling, which was calculated again with the walls' scattering added to the modes' widths. Of the heat in those grains, tunnelling aside, half is carried below 52 cm⁻¹ and nine tenths below 88, and the lowest three branches carry 69%. With tunnelling, the conductivity within such a grain is 1.96 W/(m K) along a, 1.67 along b and 2.27 along c. Tunnelling isn't calculated again for the mean values without four-phonon scattering and with one isotope of each element, but is held at 0.62 W/(m K).", "By the fitted force constants, the lowest optical mode at Γ is 62 cm⁻¹, moving the atoms mostly along a, with 57% of its kinetic energy on Pt, 24% on O and 18% on Sr; and the lowest mode of the waves that double the cell, at q = (0, 1/2, 0), is 38 cm⁻¹, moving the atoms mostly along a, with 41% of its kinetic energy on Pt, 33% on Sr and 25% on O. Under 40 cm⁻¹ the fit can be off by tens of cm⁻¹, and can hide a weak instability. A mode can be low because its atoms are heavy, so these shares needn't show which atom is held most loosely.", "At 300 K its phonons are strongly damped. Heat then also shifts their frequencies, which is left out, and can change the value by a third or more. The widths and the four-phonon share may be too high, and the conductivity too low, since the crystal has stiff bonds, with phonons up to 3756 cm⁻¹, and where such bonds swing, as in a molecular ion, this method can overstate four-phonon scattering. Hydrogen's zero-point motion is large, and its effect on the force constants is left out. In our test, r²SCAN gave LiH 1.5 times its measured conductivity, and NaH 3 times a pressed pellet's.", "A separate calculation of its harmonic spectrum, by frozen waves, found no imaginary mode at its own wavevectors."]}, "run_times": {"this_property": ["Drawing of randomly displaced supercells: 4 s on 4 vCPUs (Intel Xeon).", "r²SCAN single point, 72 runs: from 5 s (114 atoms, 4 k-points) to 31 s (190 atoms, 6 k-points) on 16 vCPUs, summing to 18 min.", "r²SCAN single point, 2 runs (152 atoms, 1 k-point): 15 to 16 s each on 4 vCPUs (AMD EPYC).", "r²SCAN DFPT permittivity and Born charges with their ground state (38 atoms, 24 k-points, further k-points of its own for the field's response): 23 s on 16 vCPUs (AMD EPYC).", "phono3py and FourPhonon, phonon Boltzmann transport with three-phonon scattering and randomly sampled four-phonon processes, after a fit of force constants to given forces (38 atoms, 147 three-phonon q-points): 14 min on 16 vCPUs (AMD EPYC).", "Together these used 8.5 vCPU-hours."]}}